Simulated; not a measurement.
{"formula": "Sc2VAuN", "space_group": "P4/mmm", "property": "relaxed structure and formation energy", "method": {"name": "r²SCAN", "program": "our DFT code", "known_error": "On magnetic metals in our tests, it missed measured formation enthalpies by 0.08 eV per atom and volumes by 2% on average. Its competing phases and elements may have used any of our builds. Put on one zero, their energies agreed within 0.13 meV per atom in nine of ten, but about one magnetic run in fifty ended in another state."}, "notes": ["A learned potential took the relaxation's first steps, and DFT finished it. No distortion of lower symmetry was looked for, except any that an order of spins or orbitals brings, so the crystal may be unstable against one.", "The values with spin–orbit coupling rest on a further run, with no atom moved and the spins started along c. All the others leave it out. In our tests on six compounds, our DFT code and VASP differed by 0.01 eV per atom on average in the coupling's effect on the formation energy.", "The hull is built from a list of measured and predicted phases of these elements, in the same method. Most of those were relaxed by a learned potential and then loosely by DFT, which in a few left the potential's cell as it was.", "In our tests the cohesive energies of 22 transition metals missed by 0.4 eV per atom on average, and a compound carries its elements' errors in proportion.", "The states at the Fermi level are averaged over about 0.1 eV.", "Our list of phases has no other structure of this formula, so none was compared.", "r²SCAN can give a metal moments that are too large, or that the real one lacks, and can choose the wrong order."], "values": {"formation_energy_eV_per_atom": -1.161, "energy_above_hull_meV_per_atom": 55, "cohesive_energy_eV_per_atom": 5.35, "band_gap_eV": 0.0, "states_at_fermi_level_per_eV_per_atom": 0.42, "unenhanced_sommerfeld_coefficient_mJ_per_K2_per_mol_of_atoms": 1.0, "density_g_per_cm3": 7.52, "volume_Å3_per_atom": 15.53, "magnetic_order": "antiferromagnetic", "kind_of_order_is_decided_in_this_method": true, "net_moment_μB_per_formula_unit": 0.0, "formation_energy_with_spin_orbit_eV_per_atom": -1.18, "band_gap_with_spin_orbit_eV": 0.0, "states_at_fermi_level_with_spin_orbit_per_eV_per_atom": 0.41, "dimensions_of_bonding": 3, "is_polar": false, "nearest_neighbours_Å": {"V–N": 1.96, "Sc–N": 2.23, "Sc–Au": 2.96}, "neighbours": {"Sc": "2 N at 2.23 Å (180° apart), 4 V at 2.96 Å, 4 Au at 2.96 Å and 4 Sc at 3.15 Å", "V": "2 N at 1.96 Å (180° apart), 8 Sc at 2.96 Å and 4 Au at 3.15 Å", "Au": "8 Sc at 2.96 Å and 4 V at 3.15 Å [cuboctahedron]", "N": "2 V at 1.96 Å (180° apart) and 4 Sc at 2.23 Å [NV₂Sc₄ octahedron]"}, "shortest_distances_of_other_pairs_Å": {"V–V": 3.91, "Au–Au": 3.91}, "lowest_mixture_of_other_formulas": [{"formula": "ScN", "space_group": "Fm-3m", "share_of_atoms": 0.4, "formation_energy_eV_per_atom": -2.18, "structure_is_from": "the Materials Project"}, {"formula": "ScAu", "space_group": "Cmcm", "share_of_atoms": 0.4, "formation_energy_eV_per_atom": -0.86, "structure_is_by_analogy": true}, {"formula": "V", "share_of_atoms": 0.2}], "energy_above_that_mixture_meV_per_atom": 55}, "structure": {"cell": {"a": 4.456, "c": 3.911}, "sites": [["Sc", "2e", 0, 0.5, 0.5], ["V", "1a", 0, 0, 0], ["Au", "1c", 0.5, 0.5, 0], ["N", "1b", 0, 0, 0.5]], "relaxed_in": "r²SCAN", "before_relaxation": {"source": "a calculated one from the Alexandria database", "space_group": "P4/mmm", "cell": {"a": 4.477, "c": 3.908}, "sites": [["Sc", "2e", 0, 0.5, 0.5], ["V", "1a", 0, 0, 0], ["Au", "1c", 0.5, 0.5, 0], ["N", "1b", 0, 0, 0.5]]}}, "notes_on_the_results": {"notes": ["The formation energy is relative to hcp Sc (ferromagnetic in r²SCAN, unlike the real metal; the moments lower that metal by about 40 meV per Sc atom), bcc V, fcc Au and N₂ molecules.", "The ScAu in the mixture lies 5 meV per atom below a measured form, which is in space group Pm-3m (COD 1510291)."]}, "run_times": {"relaxation_and_ground_state": ["The learned potential PET-OMat, first guess at the structure, which DFT may not use (5 atoms): 8 s on 4 vCPUs (AMD EPYC).", "Our DFT code, r²SCAN single point, 12 runs: from 6 s (5 atoms, 108 k-points, spin-polarised) to 25 s (10 atoms, 320 k-points, spin-polarised, light settings) on 4 vCPUs (Intel Xeon), summing to 2.8 min.", "Our DFT code, r²SCAN single point, 2 runs (10 atoms, spin-polarised): 12 s (384 k-points, light settings) and 13 s (576 k-points) on 16 vCPUs.", "Our DFT code, r²SCAN relaxation (5 atoms, 490 k-points, spin-polarised, 5 steps): 15 s on 4 vCPUs (Intel Xeon).", "Our DFT code, r²SCAN relaxation, 3 runs (spin-polarised): from 16 s (10 atoms, 252 k-points, 4 steps) to 28 s (10 atoms, 7×7×7 k-mesh, 5 steps) on 16 vCPUs, summing to 66 s.", "Our DFT code, r²SCAN single point with band energies (10 atoms, 576 k-points, bands at 250 k-points, spin-polarised): 22 s on 16 vCPUs (Intel Xeon).", "Our DFT code, r²SCAN single point with density of states (10 atoms, 120 k-points, 960-point k-mesh for the density of states, spin-polarised): 32 s on 16 vCPUs (Intel Xeon).", "Our DFT code, r²SCAN+SOC single point with density of states (10 atoms, 120 k-points, 960-point k-mesh for the density of states): 25 s on 16 vCPUs (AMD EPYC).", "Together these used 58 vCPU-minutes."]}}